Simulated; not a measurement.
{"formula": "RbBe2(BO3)F2", "space_group": "R32", "property": "piezoelectric response", "method": {"name": "r²SCAN, from the Berry phases and stresses of strained cells, the Born charges and the vibrations at Γ, at 0 K", "program": "dft", "known_error": "In our tests of r²SCAN on three crystals like wurtzite, d₃₃ was 2 to 20% from the measured one, and a soft crystal's coefficients, or those whose electrons' and atoms' parts largely cancel, can be much further off."}, "notes": ["The coefficients are the independent ones of one domain, in Voigt's notation, with x along a and y in the plane of a and b. e is for a held strain, and d for a free crystal. Both change sign in the inverted crystal.", "The remaining notes are on the crystal's structure and ground state.", "The gap in r²SCAN is typically 20 to 30% too narrow, by our tests."], "caution": "Some of these results are doubtful; see the notes after them.", "structure": {"cell": {"a": 4.442, "c": 19.744}, "sites": [["Rb", "3a", 0, 0, 0], ["Be", "6c", 0, 0, 0.1952], ["B", "3b", 0, 0, 0.5], ["O", "9e", 0.3087, 0, 0.5], ["F", "6c", 0, 0, 0.2725]], "relaxed_in": "r²SCAN", "starting_structure": "a measured one from the Crystallography Open Database"}, "values": {"largest_longitudinal_e_C_per_m2": 0.01, "largest_longitudinal_d_pC_per_N": 0.2, "largest_shear_d_pC_per_N": 1.3, "size_of_hydrostatic_d_pC_per_N": 0.0, "largest_longitudinal_g_mV_m_per_N": 3.7, "largest_thickness_coupling_k2_percent": 0.0, "largest_shear_thickness_coupling_k2_percent": 0.0, "largest_clamped_film_e31f_C_per_m2": 0.04, "largest_harvesting_figure_GPa": 0.03, "e_C_per_m2": {"e11": 0.01, "e14": -0.03}, "d_pC_per_N": {"d11": 0.2, "d14": -1.3}, "elastic_constants_GPa": {"C11": 226, "C12": 62.7, "C13": 22.7, "C33": 35.0, "C44": 21.8, "C14": 9.2}}, "ground_state": {"method": "r²SCAN", "program": "dft", "energy_above_hull_meV_per_atom": 0, "magnetic_order": "none"}, "notes_on_the_results": {"notes": ["The longitudinal e is largest in size along a, at +0.01 C/m². Of that, −0.24 comes from the electrons with the atoms held, and +0.25 from the atoms' shifts, to which the vibration at 1305 cm⁻¹ (74% B and 25% O, by kinetic energy) gives +0.20.", "A plate's most nearly longitudinal thickness vibration has a coupling k² of under 0.1%, however the plate is cut. A shear thickness vibration's k² is under 0.1% in any cut.", "In a film that its substrate holds in the plane, the transverse coefficient e₃₁,f, which is the charge on its faces for a stretch in the plane, is up to 0.04 C/m² in size, with the film's normal along a. The harvesting figure e₃₁,f²/ε is under 0.1 GPa.", "In size, the largest longitudinal d is 0.2 pC/N, along a. The largest voltage coefficient g of a plate with electrodes on its faces, which is d over the free crystal's permittivity, both along its normal, is 3.7 mV m/N, along a. The largest shear coefficient of any cut is 1.3 pC/N in size, with the field along (x, y, z) = (0.00, 0.99, 0.12), and the shear in the plane normal to the field. The crystal isn't polar, so an equal pressure on all sides gives no polarisation.", "No total e here reaches 0.1 C/m², and two programs' values can differ by 0.02 C/m², so e and the figures that follow from it are rough."]}, "run_times": {"this_property": ["r²SCAN DFPT Γ-point phonons, permittivity and Born charges with their ground state (9 atoms, 108 k-points, further k-points of its own for the field's response): 15 s on 16 vCPUs (AMD EPYC).", "r²SCAN single point with Berry-phase polarisation, 5 runs (9 atoms, 6×6×6 k-mesh): 7 to 11 s each on 4 vCPUs (AMD EPYC), summing to 47 s.", "Together these used 7.1 vCPU-minutes."]}}